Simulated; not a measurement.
{"formula": "K2PdCl4", "space_group": "P4/mmm", "property": "refractive index and optical absorption", "method": {"name": "r²SCAN+rVV10 by independent particles, moved to HSE06's gap, without excitons, local fields, phonons or spin–orbit coupling", "program": "dft", "known_error": "In our tests on 54 crystals with direct gaps over 1.2 eV, it missed the refractive index measured below the gap by 3% on average, while Abbe numbers were about a quarter too high, and absorption near the edge was often only half the measured."}, "notes": ["If this gap lies between the filled and the empty d levels of Pd, excitations within that shell can absorb light far below it.", "The onsets share the error of HSE06's gap. We have no test on such crystals, and in our tests on nine compounds of Pd, Pt or Ir without moments, none an oxide, fluoride or chloride, HSE06 missed the measured gap by 0.3 eV on average, either way.", "The remaining notes are on the crystal's structure and ground state.", "In our tests on compounds of Rh, Ir, Pd, Pt or Au with oxygen or a halogen, the gap in r²SCAN+rVV10 was typically 30 to 50% narrower than HSE06's, which may itself be too wide."], "structure": {"cell": {"a": 7.002, "c": 4.008}, "sites": [["K", "2e", 0, 0.5, 0.5], ["Pd", "1a", 0, 0, 0], ["Cl", "4j", 0.2339, 0.2339, 0]], "relaxed_in": "r²SCAN+rVV10", "starting_structure": "a measured one from the Crystallography Open Database"}, "values": {"refractive_index_at_long_wavelengths": 1.73, "electronic_permittivity": 2.99, "refractive_index_at_589_nm": 1.77, "refractive_index_at_589_nm_by_polarisation": {"across c": 1.84, "along c": 1.61}, "birefringence_at_long_wavelengths": 0.199, "birefringence_at_589_nm": 0.229, "abbe_number": 26, "onset_of_direct_absorption_at_1_per_μm_eV": 4.58, "onset_above_band_gap_eV": 1.49, "onset_of_direct_absorption_at_10_per_μm_eV": 4.71, "direct_absorption_at_589_nm_per_μm": 0, "efficiency_of_an_ideal_solar_cell_0.5_μm_thick_by_direct_absorption_percent": 0.2}, "measured": ["Measured: refractive index 1.523 (at 589 nm, along c).", "Measured: refractive index 1.71 (at 589 nm, in the basal plane)."], "ground_state": {"method": "r²SCAN+rVV10", "program": "dft", "energy_above_hull_meV_per_atom": 0, "magnetic_order": "none"}, "notes_on_the_results": {"notes": ["Every transition is moved up by 1.37 eV, which makes the least direct gap 3.12 eV, as in HSE06. The band gap in HSE06 is 3.09 eV, and without phonons nothing is absorbed between the two.", "The transition across r²SCAN+rVV10's least direct gap, at M, is forbidden or nearly so: its Kane energy 2|p|²/m is under 0.01 eV. The first transition at that point whose mean Kane energy is 1 eV or more lies 2.06 eV higher.", "Direct absorption that is under 1 per μm, but can still matter in a thick piece, begins at the least direct gap of 3.12 eV.", "Some polarisation reaches 1 per μm at 4.57 eV, and at 6.21 eV all of them do, a spread of 1.64 eV. By axis, it is first reached at 4.57 eV across c and 6.21 eV along c.", "Up to 10 eV, the mean ε₂, smoothed, has peaks of 3.2 at 5.1 eV, 3.6 at 6.1 eV and 3.0 at 6.7 eV.", "Sunlight (AM1.5G) offers 1.4 mA/cm² above the band gap of 3.09 eV, of which a film 500 nm thick on a mirror, with no reflection at its front, absorbs 0.1. With only the radiative loss of a perfect absorber with that gap, a film's efficiency would be 0.2%."]}, "run_times": {"this_property": ["HSE06 single point with band energies (7 atoms, 54 k-points, bands at 5 k-points): 10 s on 16 vCPUs (AMD EPYC).", "r²SCAN+rVV10 single point with independent-particle optics, 2 runs (7 atoms, 80 k-points): 11 s (1 k-point for the optics, 19 empty bands) and 1.8 min (41 empty bands) on 4 vCPUs (AMD EPYC).", "Together these used 11 vCPU-minutes."]}}